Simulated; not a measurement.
{"formula": "NbCoAu", "space_group": "Cmcm", "property": "magnetic ground state among collinear orders", "method": {"name": "r²SCAN", "program": "dft", "known_error": "On metals of V to Ni other than oxides and halides in our tests, it told rightly whether a magnet has a net moment or is an antiferromagnet in 82 of 96, made strong magnets' net moments 14% too large on average, and gave moments to 13 of 22 that have no magnetic order. Its competing phases and elements may have used any of our builds. Put on one zero, their energies agreed within 0.13 meV per atom in nine of ten, but about one magnetic run in fifty ended in another state."}, "notes": ["The moments are spins alone, and a site's is that within a sphere whose radius is about 0.4 of its atom's shortest bond.", "The values with spin–orbit coupling rest on a further run, with no atom moved and the spins started along c. All the others leave it out.", "r²SCAN puts the magnetic metals Cr, Fe and Co too low in energy beside many of their compounds, so one that has been made can seem unstable, most of all where that element is among its competing phases.", "Plain r²SCAN's moments in the antiferromagnetic metals that we tested were about right where the measured ones are large, but 1 to 2 μB too high where those are about 2 μB or less. Plain r²SCAN also gives moments, small or large, to many metals that have no magnetic order."], "caution": "Some of these results are doubtful; see the notes after them.", "values": {"magnetic_order": "antiferromagnetic", "kind_of_order_is_decided_in_this_method": true, "net_moment_μB_per_formula_unit": 0.0, "site_moments_μB": {"Nb": [0.06, -0.06], "Co": [1.27, -1.27]}, "with_spin_orbit": {"sizes_of_spin_moments_μB": {"Co": 1.26}}, "without_it_on_the_same_k_points": {"sizes_of_spin_moments_μB": {"Co": 1.27}}, "list_of_orders": [{"order": "the ground state's order (spins opposed in half of the Co–Co pairs at 2.34 Å, none at 2.99 Å and half at 7.03 Å)", "energy_meV_per_magnetic_atom": -6.8}, {"order": "parallel spins", "energy_meV_per_magnetic_atom": 0}, {"order": "spins opposed in none of the Co–Co pairs at 2.34 Å, none at 2.99 Å and all at 7.03 Å", "energy_meV_per_magnetic_atom": 5.9}, {"order": "spins opposed in none of the Co–Co pairs at 2.34 Å, all at 2.99 Å and half at 7.03 Å", "energy_meV_per_magnetic_atom": 6.9}, {"order": "spins opposed in all of the Co–Co pairs at 2.34 Å, none at 2.99 Å and all at 7.03 Å", "energy_meV_per_magnetic_atom": 37}]}, "structure": {"cell": {"a": 3.044, "b": 15.667, "c": 3.87}, "sites": [["Nb", "4c", 0, 0.0967, 0.25], ["Co", "4c", 0, 0.4583, 0.25], ["Au", "4c", 0, 0.2953, 0.25]], "relaxed_in": "r²SCAN", "starting_structure": "a calculated one from the Alexandria database"}, "ground_state": {"method": "r²SCAN", "program": "dft", "energy_above_hull_meV_per_atom": 53}, "notes_on_the_results": {"notes": ["By their coarse meshes of k-points, the list's energies can be several meV off.", "Spins are opposed in half of the Co–Co pairs at 2.33 Å and in none at 3.04 Å. The spins form (001) layers 1.9 Å apart, two up and two down.", "This is the lowest state found from 11 collinear starts. The list's distances and energies, per Co, are from rougher runs with fewer k-points, on the structure relaxed from parallel spins. With the two compared states relaxed and with the full k-points, this state lies 24 meV per Co below parallel spins. The list leaves out further states, from +28 up.", "By our own fit to the orders' energies, the couplings compete. So a non-collinear order, which this search leaves out, may be lower.", "In its magnetic order, a distortion strains the crystal by up to 1.0% and shifts atoms by up to 0.04 Å, which is averaged out in the structure that is given."]}}